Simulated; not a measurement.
{"formula": "Mn3Sn", "space_group": "P6_3/mmc", "property": "sound speeds, the Debye temperature, and rough estimates of the thermal conductivity", "method": {"name": "Christoffel's equation for sound, starting from the crystal as relaxed in revPBE", "program": "dft", "in_general": "The elastic constants, from strained cells in the ground state's own method, give the speeds and the Debye temperature. Cahill's model gives the conductivity of a glass, and Slack's formula a rough one for the crystal, with no scattering calculated and the anharmonicity guessed from Poisson's ratio. In our test on 51 measured crystals, with r²SCAN's elastic constants, Slack's was typically off by a factor of 2.6, either way. The ground state's own program gives the stresses. Our own scripts fit the elastic constants to them, and apply the published formulas.", "caveats": ["Real crystals have a little extra Mn on the Sn sites. This is the ideal Mn₃Sn."]}, "structure": {"cell": {"a": 5.598, "c": 4.484}, "sites": [["Mn", "6h", 0.8441, 0.6882, 0.25], ["Sn", "2c", "1/3", "2/3", 0.25]], "relaxed_in": "revPBE", "starting_structure": "a measured one from the Crystallography Open Database"}, "values": {"longitudinal_sound_speed_of_a_polycrystal_in_km/s": null, "shear_sound_speed_of_a_polycrystal_in_km/s": null, "Debye_mean_of_the_sound_speeds_in_km/s": null, "highest_sound_speed_in_any_direction_in_km/s": null, "lowest_sound_speed_in_any_direction_in_km/s": null, "acoustic_impedance_of_a_polycrystal_in_MRayl": null, "Debye_temperature_from_the_elastic_constants_in_K": null, "least_lattice_thermal_conductivity_at_300_K_by_Cahill's_model_in_W/(m_K)": null, "lattice_thermal_conductivity_at_300_K_by_Slack's_formula_in_W/(m_K)": null}, "notes_on_the_results": {"notes": ["Sound, from the elastic constants by the DFT code's revPBE: not settled. A strained cell lies 0.3 meV per atom lower than it would if its stress were linear in the strain, so the stresses give no reliable elastic constants. That can happen where a strain lets an open shell's orbitals or spins settle into another state, or where the crystal is near an instability."], "on_the_method": {"caveats": ["Its ground state is ferrimagnetic by opposed spins, unequal in size or number, on sites that are all alike in the starting structure."]}}, "run_times": {"this_calculation": ["revPBE relaxation in a fixed cell for the elastic constants, 7 runs (8 atoms, 2,160 k-points, spin-polarised): from 70 s (3 steps) to 6.7 min (4 steps) on 16 vCPUs (Intel Xeon), summing to 29 min."]}}